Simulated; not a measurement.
{"series": "on several surfaces: first Zr(NMe₂)₄ binds at X–H and loses NMe₂ as HNMe₂; and in this step the grafted group loses NMe₂ as HNMe₂ to another X–H", "what_changes": "the surface", "about": "These values are gathered from the members' own records, and the series may have further members that aren't given here. A pair of members is compared in the methods that have both. The methods disagree on it if two put it in opposite orders, each by more than any stated margin, and it's otherwise too close to tell if one is within that margin. Signs are counted likewise. A percentage is null where the mean size is within the margin. Agreement between methods doesn't show that they're right.", "quantities": [{"quantity": "the barrier from the lowest earlier minimum on the surface to the saddle, in eV", "methods_and_checks": ["Plane-wave PAW DFT on slabs in the DFT code, with no zero-point terms. A learned potential proposed the structures, r²SCAN+rVV10 converged them, and any other method is a single point on those. This sort of step missed our check against measurements. Against 4 measured apparent activation energies, of silanes with silica's OH and of water with Al–CH₃, with zero-point terms added, r²SCAN+rVV10 was off by 0.27 eV on average (31% of their mean size), and too low in 2. On the same structures the error was 0.26 eV (30%) in HSE06-D3(BJ), 0.28 eV (33%) in rev-vdW-DF2, 0.48 eV (56%) in RPBE. Of 5 differences over 0.3 eV between those cases, r²SCAN+rVV10 had the right sign in 3, and was off by 0.45 eV (55%) on average. One reference was measured in supercritical CO₂, and one is our slope through two measured rates. No barrier of a metal precursor, or on a nitride, was checked. As a rough test of energies, one molecule's ligand exchanges in r²SCAN+rVV10 released this share of a whole cycle's measured heat, which includes the film's condensation: 72% for Al₂O₃. RPBE has no dispersion term, so can put a state that dispersion binds, as it does a large adsorbed molecule, far too high. The methods' agreement is therefore also counted without it."], "members": [{"member": "amorphous InGaZnO₄ with 6.9 OH per nm²", "note": "Its own record lists a doubt. Its step draws two distant sites together, and its energies may be far lower at a closer pair. It lies at whichever site of one amorphous patch its own search chose, so a difference from another member can be that of their sites. Its saddle is very loose, or another motion's.", "r²SCAN+rVV10": 0.03, "HSE06-D3(BJ)": 0.07, "rev-vdW-DF2": 0.03, "RPBE": 0.09}, {"member": "amorphous SiO₂ with 4.1 OH per nm²", "note": "Its own record lists a doubt. Its step draws two distant sites together, and its energies may be far lower at a closer pair. Its first exchange was kept to paired silanols, and so may be at another site than that exchange's own record has. It lies at whichever site of one amorphous patch its own search chose, so a difference from another member can be that of their sites.", "r²SCAN+rVV10": 0.1, "HSE06-D3(BJ)": 0.16, "rev-vdW-DF2": 0.12, "RPBE": 0.31, "ωB97M-V": 0.19}, {"member": "amorphous Ta₂O₅ with 4.7 OH per nm²", "note": "Its own record lists a doubt. A ligand on its prepared surface had taken a further hydrogen. It lies at whichever site of one amorphous patch its own search chose, so a difference from another member can be that of their sites. Its saddle is very loose, or another motion's.", "r²SCAN+rVV10": 0.6, "HSE06-D3(BJ)": 0.47, "rev-vdW-DF2": 0.52, "RPBE": 0.1, "ωB97M-V": 0.61}, {"member": "hydroxylated hexagonal La₂O₃(0001), with 10.0 OH per nm²", "r²SCAN+rVV10": 0.27, "HSE06-D3(BJ)": 0.24, "rev-vdW-DF2": 0.21, "RPBE": 0.18, "ωB97M-V": 0.36}, {"member": "hydroxylated monoclinic HfO₂(-111), with 2.3 terminal OH and 2.3 bridging OH per nm²", "note": "Its own record lists a doubt. Its largest rise ends at a product far above its lowest.", "r²SCAN+rVV10": 1.24, "HSE06-D3(BJ)": 1.27, "rev-vdW-DF2": 1.17, "RPBE": 1.35, "ωB97M-V": 1.41}, {"member": "hydroxylated monoclinic ZrO₂(-111), with 4.5 bridging OH per nm²", "note": "Its own record lists a doubt. Its largest rise ends at a product far above its lowest.", "r²SCAN+rVV10": 1.2, "HSE06-D3(BJ)": 1.26, "rev-vdW-DF2": 1.09, "RPBE": 0.85, "ωB97M-V": 1.39}, {"member": "hydroxylated α-Al₂O₃(0001), with 15.3 bridging OH per nm²", "note": "Its own record lists a doubt. Its largest rise ends at a product far above its lowest.", "r²SCAN+rVV10": 0.15, "HSE06-D3(BJ)": 0.16, "rev-vdW-DF2": 0.11, "RPBE": 0.19, "ωB97M-V": 0.18}], "agreement": {"margin": 0.03, "all methods but RPBE": {"on_each_member's_sign": {"agree": 6, "disagree": 0, "too_close_to_tell": 1}, "on_each_pair's_order": {"agree": 19, "disagree": 0, "too_close_to_tell": 2}}, "all methods": {"on_each_member's_sign": {"agree": 6, "disagree": 0, "too_close_to_tell": 1}, "on_each_pair's_order": {"agree": 13, "disagree": 5, "too_close_to_tell": 3}}, "HSE06-D3(BJ) against r²SCAN+rVV10": {"on_each_member's_sign": {"agree": 6, "disagree": 0, "too_close_to_tell": 1}, "on_each_pair's_order": {"agree": 19, "disagree": 0, "too_close_to_tell": 2}, "mean_difference": 0.00571, "mean_absolute_difference_as_percent_of_the_mean_size": 10.0, "mean_absolute_difference_in_changes_between_members_as_percent_of_their_mean_size": 12.4}, "rev-vdW-DF2 against r²SCAN+rVV10": {"on_each_member's_sign": {"agree": 6, "disagree": 0, "too_close_to_tell": 1}, "on_each_pair's_order": {"agree": 20, "disagree": 0, "too_close_to_tell": 1}, "mean_difference": -0.0486, "mean_absolute_difference_as_percent_of_the_mean_size": 10.6, "mean_absolute_difference_in_changes_between_members_as_percent_of_their_mean_size": 9.2}, "ωB97M-V against r²SCAN+rVV10": {"on_each_member's_sign": {"agree": 6, "disagree": 0}, "on_each_pair's_order": {"agree": 13, "disagree": 0, "too_close_to_tell": 2}, "mean_difference": 0.0967, "mean_absolute_difference_as_percent_of_the_mean_size": 16.3, "mean_absolute_difference_in_changes_between_members_as_percent_of_their_mean_size": 14.4}, "RPBE against r²SCAN+rVV10": {"on_each_member's_sign": {"agree": 6, "disagree": 0, "too_close_to_tell": 1}, "on_each_pair's_order": {"agree": 14, "disagree": 5, "too_close_to_tell": 2}, "mean_difference": -0.0743, "mean_absolute_difference_as_percent_of_the_mean_size": 37.9, "mean_absolute_difference_in_changes_between_members_as_percent_of_their_mean_size": 51.0}}}, {"quantity": "the largest rise on the whole way from the reactants to the products, any desorption included, in eV", "methods_and_checks": ["Plane-wave PAW DFT on slabs in the DFT code, with no zero-point terms. A learned potential proposed the structures, r²SCAN+rVV10 converged them, and any other method is a single point on those. This sort of step missed our check against measurements. Against 4 measured apparent activation energies, of silanes with silica's OH and of water with Al–CH₃, with zero-point terms added, r²SCAN+rVV10 was off by 0.27 eV on average (31% of their mean size), and too low in 2. On the same structures the error was 0.26 eV (30%) in HSE06-D3(BJ), 0.28 eV (33%) in rev-vdW-DF2, 0.48 eV (56%) in RPBE. Of 5 differences over 0.3 eV between those cases, r²SCAN+rVV10 had the right sign in 3, and was off by 0.45 eV (55%) on average. One reference was measured in supercritical CO₂, and one is our slope through two measured rates. No barrier of a metal precursor, or on a nitride, was checked. As a rough test of energies, one molecule's ligand exchanges in r²SCAN+rVV10 released this share of a whole cycle's measured heat, which includes the film's condensation: 72% for Al₂O₃. RPBE has no dispersion term, so can put a state that dispersion binds, as it does a large adsorbed molecule, far too high. The methods' agreement is therefore also counted without it."], "members": [{"member": "amorphous InGaZnO₄ with 6.9 OH per nm²", "note": "Other bonds changed too, so its value isn't this step's."}, {"member": "amorphous SiO₂ with 4.1 OH per nm²", "note": "Other bonds changed too, so its value isn't this step's."}, {"member": "amorphous Ta₂O₅ with 4.7 OH per nm²", "note": "Its own record lists a doubt. A ligand on its prepared surface had taken a further hydrogen. It lies at whichever site of one amorphous patch its own search chose, so a difference from another member can be that of their sites.", "r²SCAN+rVV10": 1.18, "HSE06-D3(BJ)": 1.05, "rev-vdW-DF2": 0.99, "RPBE": 0.1, "ωB97M-V": 1.21}, {"member": "hydroxylated hexagonal La₂O₃(0001), with 10.0 OH per nm²", "r²SCAN+rVV10": 0.72, "HSE06-D3(BJ)": 0.66, "rev-vdW-DF2": 0.59, "RPBE": 0.18, "ωB97M-V": 0.78}, {"member": "hydroxylated monoclinic HfO₂(-111), with 2.3 terminal OH and 2.3 bridging OH per nm²", "note": "Other bonds changed too, so its value isn't this step's."}, {"member": "hydroxylated monoclinic ZrO₂(-111), with 4.5 bridging OH per nm²", "note": "Other bonds changed too, so its value isn't this step's."}, {"member": "hydroxylated α-Al₂O₃(0001), with 15.3 bridging OH per nm²", "note": "Its own record lists a doubt. Its largest rise ends at a product far above its lowest.", "r²SCAN+rVV10": 0.86, "HSE06-D3(BJ)": 0.77, "rev-vdW-DF2": 0.8, "RPBE": 0.19, "ωB97M-V": 0.87}], "agreement": {"margin": 0.03, "all methods but RPBE": {"on_each_member's_sign": {"agree": 3, "disagree": 0}, "on_each_pair's_order": {"agree": 3, "disagree": 0}}, "all methods": {"on_each_member's_sign": {"agree": 3, "disagree": 0}, "on_each_pair's_order": {"agree": 0, "disagree": 2, "too_close_to_tell": 1}}, "HSE06-D3(BJ) against r²SCAN+rVV10": {"on_each_member's_sign": {"agree": 3, "disagree": 0}, "on_each_pair's_order": {"agree": 3, "disagree": 0}, "mean_difference": -0.0933, "mean_absolute_difference_as_percent_of_the_mean_size": 10.1, "mean_absolute_difference_in_changes_between_members_as_percent_of_their_mean_size": 15.2}, "rev-vdW-DF2 against r²SCAN+rVV10": {"on_each_member's_sign": {"agree": 3, "disagree": 0}, "on_each_pair's_order": {"agree": 3, "disagree": 0}, "mean_difference": -0.127, "mean_absolute_difference_as_percent_of_the_mean_size": 13.8, "mean_absolute_difference_in_changes_between_members_as_percent_of_their_mean_size": 28.3}, "ωB97M-V against r²SCAN+rVV10": {"on_each_member's_sign": {"agree": 3, "disagree": 0}, "on_each_pair's_order": {"agree": 3, "disagree": 0}, "mean_difference": 0.0333, "mean_absolute_difference_as_percent_of_the_mean_size": 3.6, "mean_absolute_difference_in_changes_between_members_as_percent_of_their_mean_size": 10.9}, "RPBE against r²SCAN+rVV10": {"on_each_member's_sign": {"agree": 3, "disagree": 0}, "on_each_pair's_order": {"agree": 0, "disagree": 2, "too_close_to_tell": 1}, "mean_difference": -0.763, "mean_absolute_difference_as_percent_of_the_mean_size": 83.0, "mean_absolute_difference_in_changes_between_members_as_percent_of_their_mean_size": 117.4}}}, {"quantity": "the reaction energy, in eV", "methods_and_checks": ["Plane-wave PAW DFT on slabs in the DFT code, with no zero-point terms. A learned potential proposed the structures, r²SCAN+rVV10 converged them, and any other method is a single point on those. This sort of step missed our check against measurements. Against 4 measured apparent activation energies, of silanes with silica's OH and of water with Al–CH₃, with zero-point terms added, r²SCAN+rVV10 was off by 0.27 eV on average (31% of their mean size), and too low in 2. On the same structures the error was 0.26 eV (30%) in HSE06-D3(BJ), 0.28 eV (33%) in rev-vdW-DF2, 0.48 eV (56%) in RPBE. Of 5 differences over 0.3 eV between those cases, r²SCAN+rVV10 had the right sign in 3, and was off by 0.45 eV (55%) on average. One reference was measured in supercritical CO₂, and one is our slope through two measured rates. No barrier of a metal precursor, or on a nitride, was checked. As a rough test of energies, one molecule's ligand exchanges in r²SCAN+rVV10 released this share of a whole cycle's measured heat, which includes the film's condensation: 72% for Al₂O₃. RPBE has no dispersion term, so can put a state that dispersion binds, as it does a large adsorbed molecule, far too high. The methods' agreement is therefore also counted without it."], "members": [{"member": "amorphous InGaZnO₄ with 6.9 OH per nm²", "note": "Its own record lists a doubt. Its step draws two distant sites together, and its energies may be far lower at a closer pair. It lies at whichever site of one amorphous patch its own search chose, so a difference from another member can be that of their sites.", "r²SCAN+rVV10": 0.13, "HSE06-D3(BJ)": 0.06, "rev-vdW-DF2": -0.05, "RPBE": -0.78}, {"member": "amorphous SiO₂ with 4.1 OH per nm²", "note": "Its own record lists a doubt. Its step draws two distant sites together, and its energies may be far lower at a closer pair. Its first exchange was kept to paired silanols, and so may be at another site than that exchange's own record has. It lies at whichever site of one amorphous patch its own search chose, so a difference from another member can be that of their sites.", "r²SCAN+rVV10": -0.18, "HSE06-D3(BJ)": -0.19, "rev-vdW-DF2": -0.2, "RPBE": -0.57, "ωB97M-V": -0.24}, {"member": "amorphous Ta₂O₅ with 4.7 OH per nm²", "note": "Its own record lists a doubt. A ligand on its prepared surface had taken a further hydrogen. It lies at whichever site of one amorphous patch its own search chose, so a difference from another member can be that of their sites.", "r²SCAN+rVV10": 1.16, "HSE06-D3(BJ)": 1.03, "rev-vdW-DF2": 0.97, "RPBE": -0.53, "ωB97M-V": 1.17}, {"member": "hydroxylated hexagonal La₂O₃(0001), with 10.0 OH per nm²", "r²SCAN+rVV10": 0.25, "HSE06-D3(BJ)": 0.21, "rev-vdW-DF2": 0.06, "RPBE": -0.95, "ωB97M-V": 0.31}, {"member": "hydroxylated monoclinic HfO₂(-111), with 2.3 terminal OH and 2.3 bridging OH per nm²", "note": "Its own record lists a doubt. Its largest rise ends at a product far above its lowest.", "r²SCAN+rVV10": 1.11, "HSE06-D3(BJ)": 1.12, "rev-vdW-DF2": 0.89, "RPBE": -0.34, "ωB97M-V": 1.14}, {"member": "hydroxylated monoclinic ZrO₂(-111), with 4.5 bridging OH per nm²", "note": "Its own record lists a doubt. Its largest rise ends at a product far above its lowest.", "r²SCAN+rVV10": 0.64, "HSE06-D3(BJ)": 0.68, "rev-vdW-DF2": 0.42, "RPBE": -0.89, "ωB97M-V": 0.68}, {"member": "hydroxylated α-Al₂O₃(0001), with 15.3 bridging OH per nm²", "note": "Its own record lists a doubt. Its largest rise ends at a product far above its lowest.", "r²SCAN+rVV10": 0.25, "HSE06-D3(BJ)": 0.16, "rev-vdW-DF2": 0.16, "RPBE": -0.83, "ωB97M-V": 0.25}], "agreement": {"margin": 0.03, "all methods but RPBE": {"on_each_member's_sign": {"agree": 6, "disagree": 1}, "on_each_pair's_order": {"agree": 19, "disagree": 2}}, "all methods": {"on_each_member's_sign": {"agree": 1, "disagree": 6}, "on_each_pair's_order": {"agree": 11, "disagree": 10}}, "HSE06-D3(BJ) against r²SCAN+rVV10": {"on_each_member's_sign": {"agree": 7, "disagree": 0}, "on_each_pair's_order": {"agree": 19, "disagree": 1, "too_close_to_tell": 1}, "mean_difference": -0.0414, "mean_absolute_difference_as_percent_of_the_mean_size": 10.5, "mean_absolute_difference_in_changes_between_members_as_percent_of_their_mean_size": 12.1}, "rev-vdW-DF2 against r²SCAN+rVV10": {"on_each_member's_sign": {"agree": 6, "disagree": 1}, "on_each_pair's_order": {"agree": 20, "disagree": 0, "too_close_to_tell": 1}, "mean_difference": -0.159, "mean_absolute_difference_as_percent_of_the_mean_size": 29.8, "mean_absolute_difference_in_changes_between_members_as_percent_of_their_mean_size": 13.7}, "ωB97M-V against r²SCAN+rVV10": {"on_each_member's_sign": {"agree": 6, "disagree": 0}, "on_each_pair's_order": {"agree": 13, "disagree": 0, "too_close_to_tell": 2}, "mean_difference": 0.0133, "mean_absolute_difference_as_percent_of_the_mean_size": 5.6, "mean_absolute_difference_in_changes_between_members_as_percent_of_their_mean_size": 7.7}, "RPBE against r²SCAN+rVV10": {"on_each_member's_sign": {"agree": 1, "disagree": 6}, "on_each_pair's_order": {"agree": 11, "disagree": 9, "too_close_to_tell": 1}, "mean_difference": -1.18, "mean_absolute_difference_as_percent_of_the_mean_size": 221.8, "mean_absolute_difference_in_changes_between_members_as_percent_of_their_mean_size": 86.5}}}]}